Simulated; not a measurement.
{"what": "The least recoil energy that knocks HfF₃ off a surface, as in sputtering and in the ion step of plasma atomic layer etching", "surface": "fluorinated monoclinic HfO₂(001), with 7.6 bridging F per nm², then modified (added HF: 1 in the cell, or 0.9 per nm²)", "kick": "It's given to the group HfF₃, led by its Hf, with ligands that it shared with its neighbours, along the outward normal. All its atoms get the same velocity, whereas a real collision usually hits one. Of a recoil of the Hf alone, only 76% would be the motion of the group as a whole, so its threshold could be quite different.", "series": "Other records change the material, its ending, the modifier, its coverage, the kicked atoms or the angle.", "method": "Born–Oppenheimer molecular dynamics in plane-wave PAW DFT, with r²SCAN in VASP, a cutoff of 400 eV and no dipole correction. It has Γ alone, Gaussian smearing of 0.08 eV, whose free energy it follows, and the PAW files F, H, Hf_pv and O.", "search": "The kicked atoms are given one common velocity, and the rest start still, at 0 K. Velocity Verlet moves them on VASP's forces, with no thermostat and a time step that keeps each move under about 0.1 Å. As bonds stretch, the electrons are solved again from spin-polarised starts, and a lower state is taken. A trial near the threshold then goes back to about where that state became the lower. The energy that it still gains is added to the outward motion of the kicked atoms and their ligands. A trial ends once the leading atom has turned back, or has come clear, with whatever it carries, by 2.5 Å more than the covalent radii's sum and at least 4 Å, or by 0.8 Å less once it's over the whole slab and pulled by under 0.2 eV/Å. One that does neither in 1.6 ps or 700 steps, or that nears the slab's next image, counts as not leaving. One that is clear counts as leaving if it has energy to spare. That is its kinetic energy along the normal, less the binding that remains and the numerical drift of the total energy, of which a hot molecule, or one with atoms that weren't kicked, is charged only its rise's share. The binding comes from the slab and the fragment calculated apart, each neutral and as it stands. Kicks are tried until one that takes it off and one that doesn't lie within 6%. That assumes that a stronger kick never does less, which can fail where the atom runs into others or can take them with it. Where that seemed likely, a weaker kick was tried too.", "limits": "This is one site and one direction, and counts only the first flight. What leaves is taken to be neutral, and the electrons stay in their lowest state that was found. Their total spin is free to change, which a real flight may be too quick for, and would then cost more. There are no vibrations, which would spread the threshold, and no spin–orbit coupling, which would lower it for a heavy open-shell atom. It isn't the ion energy at which sputtering begins, since an ion passes on only part of its energy, and that has to be turned outwards.", "check_against_measurements": "Three thresholds in r²SCAN were checked against electron-beam damage. A threshold's largest part is the energy to free an atom, which was checked by 24 elements' cohesive energies, without zero-point or spin–orbit terms. In r²SCAN those are a mean of 0.36 eV (6%) off, and the differences between elements 0.51 eV (25%), of which 94% have the right sign. The three thresholds meet the marks that were set beforehand, and those differences miss theirs, of 20%. Neither check has a surface of this sort, so it's unchecked.", "slab": "Hf₃₂F₁₇HO₅₆, over 106 Å². The slab was cut from the bulk crystal, with 4 trilayers, of which the lowest is held. Water was split on it, at places that were sought with the learned potential PET-MAD and ranked in r²SCAN+rVV10, and each OH was then replaced by F. Its back has the same ending, which is held too. Of the surface before its modification: A form in which half of the F have changed places with O is lower by about 0.01 eV for each F. The modified layer is the lowest, in r²SCAN+rVV10 in our DFT code, of those that learned potentials proposed after 4,856 trial structures. A plasma leaves a layer that is less ordered, and often thicker. A search found a rearranged form of the unmodified surface that r²SCAN+rVV10 puts 0.20 eV a cell lower, which wasn't used. Its lattice is r²SCAN+rVV10's, from our DFT code. Its free atoms were relaxed in r²SCAN in VASP, to a largest force of 0.04 eV/Å.", "threshold_in_r²SCAN": {"eV": 11.6, "between_eV": [11.27, 11.89], "found": "as the middle of those two kicks, to within 2.7%", "the_Hf_leaves_just_above_it_as": "HfF₃(OH)"}, "the_kicked_atoms": {"about": "In r²SCAN, before the kick. Bonds are judged by distance, up to 1.25 times the covalent radii's sum, but none is counted between a compound's cations, and only one for an H on a non-metal. Bader's charges scatter by about 0.1 e between like atoms.", "kicked_mass_Da": 235.5, "depth_of_the_Hf_under_the_highest_atom_Å": 1.74, "bonds_to_the_rest_Å": {"Hf–O": [2.04, 2.11, 2.22, 2.33], "F–Hf": [2.06, 2.09]}, "bonds_within_the_group_Å": {"Hf–F": [1.92, 2.08, 2.1]}, "in_the_way": "Going straight, a kicked Hf would pass 1.94 Å from H 105. They're 2.57 Å apart at rest, and their covalent radii sum to 2.06. That atom is carried off too.", "Bader_charges_e": {"the_kicked_Hf": 2.72, "the_whole_group": 0.56, "mean_of_the_atoms_that_hold_it": {"Hf": 2.67, "O": -1.33}}, "the_slab's_gap_on_these_k_points_eV": 4.79}, "frozen_removal_energy": {"about": "The energy to take the kicked atoms far away with every atom frozen, theirs and the slab's, as single points on the r²SCAN structure. The slab and the free atoms are each neutral, and each the lowest that a few starting spins led to. The other methods start from r²SCAN's electronic states, and only rVV10 has long-range dispersion. Nothing relaxes, so it's more than a desorption energy.", "eV": {"r²SCAN": 13.93, "r²SCAN+rVV10": 14.46, "PBEsol": 13.39, "RPBE": 10.99, "HSE06": 13.71}, "the_methods": "agree that it costs energy", "spread_eV": 3.47, "spread_%_of_r²SCAN's": 24.9, "moments_in_r²SCAN_μB": {"free HfF₃": 1, "the slab that is left": 1.0}}, "trials_in_r²SCAN": [{"kick_eV": 11.27, "outcome": "the Hf turned back", "after_fs": 329, "steps_calculated": 221, "highest_rise_of_the_group's_centre_Å": 3.15, "drift_of_the_total_energy_%_of_the_kick": 4.6}, {"kick_eV": 11.89, "outcome": "HfF₃(OH) leaves", "after_fs": 454, "steps_calculated": 309, "highest_rise_of_the_group's_centre_Å": 4.67, "binding_that_remains_eV": 0.06, "spare_eV": 0.04, "drift_of_the_total_energy_%_of_the_kick": 5.9}, {"kick_eV": 19.81, "outcome": "HfF₃(OH) leaves", "after_fs": 182, "steps_calculated": 132, "highest_rise_of_the_group's_centre_Å": 5.44, "kinetic_energy_along_the_normal_eV": 9.19, "binding_that_remains_eV": -0.03, "spare_eV": 8.98, "drift_of_the_total_energy_%_of_the_kick": 2.6}], "the_slowest_flight_that_left": {"about": "In r²SCAN, after the kick of 11.89 eV. The rise, the kinetic energy and the pull are along the normal, for the centre of mass of the kicked atoms with any ligands that hung on them, less any that have broken away. Their moment is that within the PAW spheres, which hold only part of it.", "columns": ["fs", "rise_Å", "kinetic_energy_eV", "the_cell's_potential_energy_eV", "pull_back_eV_per_Å", "moment_μB"], "rows": [[17.8, 0.54, 9.97, 1.5, 5.02, 0.0], [35.8, 1.02, 7.76, 2.8, 4.06, 0.0], [56.8, 1.51, 5.8, 4.5, 3.97, 0.0], [82.3, 2.02, 3.74, 6.19, 3.97, 0.0], [113.8, 2.5, 2.28, 7.89, 2.34, 0.0], [157.3, 3.01, 1.27, 8.55, 1.58, 0.0], [218.21, 3.5, 0.46, 9.03, 1.15, 0.0], [300.71, 4.0, 0.44, 9.36, 0.68, 0.0], [419.23, 4.5, 0.23, 8.0, -1.12, 0.0]], "hardest_pull_eV_per_Å": 5.1, "at_a_rise_of_Å": 0.49, "as_HfF₃(OH)_comes_clear": {"angle_from_the_normal_deg": 48, "kinetic_energy_of_its_sideways_motion_eV": 0.27, "kinetic_energy_of_its_rotation_and_vibration_eV": 1.55, "kinetic_energy_of_the_slab_eV": 3.47, "largest_move_of_an_atom_of_the_slab_Å": 0.84}}, "tests_of_the_method": {"The frozen removal energy in r²SCAN on a shifted 2×2 mesh": {"eV": 13.94, "difference_eV": 0.01, "difference_%": 0.1}, "The frozen removal energy in r²SCAN with harder or semicore PAW files at 600 eV": {"eV": 13.78, "difference_eV": -0.15, "difference_%": -1.1}}, "structure": {"about": "In Å, with atoms counted from 0.", "cell": [[10.179, 0.0, 0.0], [0.0, 10.368, 0.0], [0.0, 0.0, 25.2]], "symbols": ["F", "F", "F", "F", "O", "O", "O", "O", "F", "F", "F", "F", "Hf", "Hf", "Hf", "Hf", "Hf", "Hf", "Hf", "Hf", "O", "O", "O", "O", "O", "O", "O", "O", "O", "O", "O", "O", "O", "O", "O", "O", "Hf", "Hf", "Hf", "Hf", "Hf", "Hf", "Hf", "Hf", "O", "O", "O", "O", "O", "O", "O", "O", "O", "O", "O", "O", "O", "O", "O", "O", "Hf", "Hf", "Hf", "Hf", "Hf", "Hf", "Hf", "Hf", "O", "O", "O", "O", "O", "O", "O", "O", "O", "O", "O", "O", "O", "O", "O", "O", "Hf", "Hf", "Hf", "Hf", "Hf", "Hf", "Hf", "Hf", "F", "F", "F", "F", "O", "O", "O", "O", "F", "F", "F", "F", "F", "H"], "positions": [[4.031, 1.17, 2.0], [4.032, 6.354, 2.0], [9.121, 1.17, 2.0], [9.121, 6.354, 2.0], [4.256, 8.927, 2.235], [9.346, 8.927, 2.235], [4.256, 3.742, 2.235], [9.346, 3.743, 2.235], [6.488, 6.151, 2.609], [6.487, 0.966, 2.609], [1.398, 0.966, 2.609], [1.398, 6.151, 2.609], [8.123, 10.096, 3.149], [8.124, 4.912, 3.149], [3.034, 10.096, 3.149], [3.034, 4.912, 3.149], [0.0, 7.572, 3.374], [0.001, 2.387, 3.374], [5.09, 7.572, 3.374], [5.09, 2.387, 3.374], [6.765, 3.53, 3.748], [1.676, 8.714, 3.748], [1.676, 3.53, 3.748], [6.765, 8.714, 3.748], [8.695, 6.424, 4.466], [3.606, 1.24, 4.466], [8.695, 1.24, 4.466], [3.606, 6.424, 4.466], [9.126, 9.078, 4.762], [4.027, 9.079, 4.769], [9.12, 3.893, 4.76], [4.031, 3.891, 4.759], [5.941, 6.786, 5.254], [5.934, 1.602, 5.261], [0.845, 6.792, 5.256], [0.854, 1.6, 5.26], [2.461, 2.776, 5.656], [2.449, 7.967, 5.659], [7.545, 2.771, 5.645], [7.549, 7.959, 5.65], [9.79, 5.414, 6.1], [9.815, 0.22, 6.113], [4.708, 5.411, 6.1], [4.704, 0.226, 6.112], [1.267, 4.225, 6.423], [6.356, 4.219, 6.427], [1.283, 9.411, 6.461], [6.361, 9.412, 6.421], [8.228, 6.51, 7.038], [8.237, 1.325, 7.04], [3.134, 6.512, 7.037], [3.132, 1.324, 7.077], [3.607, 3.837, 7.32], [3.613, 9.037, 7.353], [8.688, 3.846, 7.322], [8.707, 9.026, 7.325], [0.395, 0.946, 7.953], [5.476, 0.936, 7.942], [5.468, 6.124, 7.931], [0.397, 6.14, 7.923], [2.061, 4.965, 8.235], [2.071, 10.14, 8.326], [7.116, 4.934, 8.261], [7.133, 10.11, 8.258], [9.394, 7.584, 8.714], [9.341, 2.384, 8.693], [4.289, 7.595, 8.729], [4.282, 2.374, 8.741], [0.845, 8.733, 9.106], [0.79, 3.582, 9.078], [5.942, 8.698, 9.067], [5.892, 3.55, 9.101], [2.711, 6.468, 9.613], [7.815, 6.446, 9.606], [2.673, 1.308, 9.725], [7.779, 1.262, 9.607], [3.196, 9.12, 9.955], [8.225, 3.913, 9.899], [3.132, 3.954, 9.867], [8.257, 9.103, 9.886], [5.047, 1.647, 10.616], [10.121, 1.673, 10.594], [10.153, 6.838, 10.629], [5.083, 6.788, 10.613], [6.778, 7.914, 10.959], [6.738, 2.76, 11.001], [1.675, 7.958, 10.986], [1.596, 2.825, 10.864], [3.814, 0.263, 11.462], [3.713, 5.442, 11.221], [8.794, 0.256, 11.218], [8.796, 5.442, 11.219], [0.272, 4.228, 11.714], [5.38, 9.273, 11.634], [0.262, 9.409, 11.708], [5.341, 4.192, 11.738], [2.491, 6.59, 12.144], [7.589, 6.6, 12.152], [2.218, 1.404, 12.236], [7.604, 1.438, 12.142], [7.808, 9.171, 12.325], [7.804, 3.997, 12.348], [2.646, 9.16, 12.391], [2.708, 3.91, 12.299], [4.469, 0.741, 13.198], [2.429, 1.617, 13.157]], "held_atoms": [0, 1, 2, 3, 4, 5, 6, 7, 8, 9, 10, 11, 12, 13, 14, 15, 16, 17, 18, 19, 20, 21, 22, 23, 24, 25, 26, 27], "kicked_atoms": [88, 104, 93, 102], "direction_of_the_kick": [0, 0, 1], "moves_of_over_0.2_Å_by_the_end_of_the_trial_at_11.89_eV": {"O 44": [-0.09, -0.21, 0.09], "Hf 67": [0.02, -0.07, 0.24], "O 71": [-0.2, 0.2, 0.07], "Hf 84": [0.02, -0.18, -0.11], "Hf 85": [-0.16, 0.16, 0.13], "Hf 88": [0.76, 1.13, 4.88], "F 93": [0.77, 1.54, 5.09], "F 95": [-0.07, 0.09, 0.27], "O 97": [0.3, 0.16, 0.04], "O 98": [0.81, -0.81, 3.32], "F 100": [-0.79, 0.15, -0.24], "F 102": [1.09, 3.38, 5.47], "F 103": [0.01, -0.3, -0.01], "F 104": [0.24, 1.51, 1.47], "H 105": [0.0, -1.77, 2.43]}}, "run_times": ["r²SCAN relaxation in VASP (106 atoms): 562 s on 32 vCPUs (Intel Xeon).", "single point in VASP (r²SCAN), 8 runs (100 to 106 atoms): 93 to 788 s each on 32 vCPUs (AMD EPYC, Intel Xeon).", "single points of a free atom or molecule in VASP, in several spin states (r²SCAN), 4 runs (4 to 6 atoms): 215 to 451 s each on 16 vCPUs (AMD EPYC, Intel Xeon).", "a leg of a r²SCAN trajectory in VASP, 9 runs (106 atoms): 1,000 to 4,614 s each on 32 vCPUs (AMD EPYC, Intel Xeon).", "single points in VASP (r²SCAN, r²SCAN+rVV10, PBEsol, RPBE), 2 runs (102 to 106 atoms): 193 to 901 s each on 32 vCPUs (AMD EPYC, Intel Xeon).", "single points of a free atom or molecule in VASP, in several spin states (r²SCAN, r²SCAN+rVV10, PBEsol, RPBE) (4 atoms): 232 s on 16 vCPUs (AMD EPYC).", "r²SCAN single point in VASP, with Bader's charges by critic2 (106 atoms): 124 s on 32 vCPUs (AMD EPYC).", "single points in VASP (r²SCAN, HSE06), 2 runs (102 to 106 atoms): 779 to 1,894 s each on 32 vCPUs (Intel Xeon).", "single points of a free atom or molecule in VASP, in several spin states (r²SCAN, HSE06) (4 atoms): 237 s on 16 vCPUs (AMD EPYC)."]}